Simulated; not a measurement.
{"formula": "Na3Ni3AsO8", "space_group": "P-1", "property": "effective masses", "method": {"name": "r²SCAN+U without spin–orbit coupling or phonons, as the bare bands' conductivity masses, averaged over each edge's carriers at 300 K", "program": "The DFT code and BoltzTraP2 26.3.1", "known_error": "We have no test on magnets, whose masses depend strongly on the functional and the U."}, "notes": ["A carrier's mass is the harmonic mean over directions.", "The distance to the next band is the least at one k-point, among the states within 0.1 eV of the edge.", "A density-of-states mass is that of one band with both spins which would hold as many carriers.", "The moments are held in their order, which a real crystal may have lost at 300 K. Another order, even of nearly the same energy, can halve or double a heavy mass.", "Values are capped at 50 mₑ. A heavier mass is only rough, and the interpolation's noise can make it far too light.", "These masses can depend strongly on the U, and with the same U two codes differed by a quarter in one of our tests. Real carriers in such a crystal may hop as small polarons, which are left out.", "Coordinates of k are in the reciprocal axes of the conventional cell.", "The remaining notes are on the crystal's structure and ground state.", "In our tests on oxides of divalent Mn or Ni, the gap in r²SCAN with a U was mostly too narrow, by up to 1.8 eV.", "r²SCAN+U can choose the wrong magnetic order, or give one to a crystal that really has none."], "caution": "Some of these results are doubtful; see the notes after them.", "values": {"electron_mass_mₑ": 2.5, "electron_masses_by_direction_mₑ": {"at 17° from a": 1.6, "at 14° from [110]": 2.4, "at 3° from the normal to the ab plane": 6.3}, "electron_density_of_states_mass_mₑ": 3.3, "effective_density_of_conduction_states_at_300_K_per_cm3": 1.5e+20, "conduction_bottom_at": "near k = (0.16, 0.48, −0.49)", "distance_to_the_next_conduction_band_of_its_spin_eV": 0.07, "distance_to_the_conduction_bottom_of_the_other_spin_eV": 1.71, "hole_mass_mₑ": 2.2, "hole_masses_by_direction_mₑ": {"along b": 0.84, "at 30° from a": 6.2, "normal to the ab plane": "over 50"}, "hole_density_of_states_mass_mₑ": 4.0, "effective_density_of_valence_states_at_300_K_per_cm3": 2e+20, "valence_top_at": "Γ", "distance_to_the_next_valence_band_of_its_spin_eV": 0.0, "distance_to_the_valence_top_of_the_other_spin_eV": 0.95}, "structure": {"cell": {"a": 5.832, "b": 5.864, "c": 6.342, "alpha": 91.05, "beta": 116.71, "gamma": 119.54}, "sites": [["Na", "1a", 0, 0, 0], ["Na", "1c", 0, 0.5, 0], ["Na", "1d", 0.5, 0, 0], ["Ni", "1b", 0, 0, 0.5], ["Ni", "1g", 0, 0.5, 0.5], ["Ni", "1h", 0.5, 0.5, 0.5], ["As", "1f", 0.5, 0, 0.5], ["O", "2i", 0.0289, 0.2606, 0.3203], ["O", "2i", 0.0675, 0.8031, 0.3083], ["O", "2i", 0.4489, 0.7482, 0.6811], ["O", "2i", 0.4903, 0.2196, 0.6972]], "relaxed_in": "r²SCAN+U (U = 2.4 eV on Ni)", "starting_structure": "a calculated one from the Alexandria database"}, "ground_state": {"method": "r²SCAN+U", "program": "dft", "energy_above_hull_meV_per_atom": 54, "magnetic_order": "ferromagnetic", "kind_of_order_is_decided_in_this_method": false}, "notes_on_the_results": {"notes": ["Holes, whose edge lies at Γ: 0.84 mₑ along b, 6.24 at 30° from a and 370 normal to the ab plane, with a harmonic mean of 2.21. Their density-of-states mass, that of one band with both spins which would hold as many carriers as all their valleys do, is 3.97 mₑ. At the edge's own wavevector, the next band of its spin lies 0.10 eV lower. Among the states within 0.1 eV of the edge, that vertical distance falls to zero. The other spin's edge lies about 0.95 eV lower.", "HSE06 puts the conduction bottom at zone-boundary point k = (0, 0.5, −0.5), so the electrons' masses may differ from these.", "The gap of these bands, 0.23 eV, is well under HSE06's, 1.62, but HSE06 can overstate the gaps of such compounds, so either may be the nearer.", "The real crystal may be a metal, without these band edges.", "The interpolation failed our checks on a uniform k-mesh of 343 points, so these masses are from one of 900, with any finer points near the band edges.", "The remaining notes are on the crystal's structure and ground state.", "The crystal's relaxation began in space group C2/m with 15 atoms in the primitive cell, and didn't keep that symmetry.", "The magnetic order is undecided, since an order that lay near or below parallel spins in rougher runs has no final run on this structure."]}, "run_times": {"this_property": ["r²SCAN+U single point with band energies, 14 runs (15 atoms, 294 k-points, spin-polarised): from 42 s (bands at 1 k-point) to 3.4 min (bands at 320 k-points) on 16 vCPUs (Intel Xeon), summing to 25 min.", "BoltzTraP2, band interpolation and Boltzmann transport (15 atoms, 6 bands, 713 irreducible k-points): 26 s on 4 vCPUs (AMD EPYC).", "BoltzTraP2, band interpolation and Boltzmann transport (15 atoms, 6 bands, 1,991 irreducible k-points): 41 s on 32 vCPUs (AMD EPYC).", "Together these used 7.2 vCPU-hours."]}}